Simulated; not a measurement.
{"formula": "Sn3GeO8", "space_group": "Immm", "property": "lattice thermal conductivity", "of": {"temperature_K": 600}, "method": {"name": "the phonons' Boltzmann equation with three-phonon, four-phonon and isotope scattering, and wave-like tunnelling between branches, on forces from r²SCAN", "program": "The DFT code, phono3py 4.13 and FourPhonon 1.3, with our own scripts for the force constants", "known_error": "In our test of r²SCAN near 300 K on 44 crystals that are bonded in three dimensions, it lay typically 13% above single crystals' measured values and 50% above polycrystals', and one in ten was off by a factor of 2."}, "notes": ["The conductivity is the ordered model's. Scattering by disorder is left out, so the disordered alloy's may be several times lower, above all where it mixes unlike masses.", "The conductivity is a mean over directions, for the perfect lattice as it is at 0 K, whether or not that survives to this temperature.", "The force constants were fitted to the forces in 118 randomly displaced supercells, with Born charges found by perturbation theory with r²SCAN.", "The strongest bonds set the cubic forces' share, which says little of a loosely held atom.", "The carriers' medians are weighted by the heat that each mode carries, and that of the free path needn't be the product of the other two. These medians follow whichever modes still carry the heat, so more scattering can raise them.", "Branches are counted from the lowest at each wavevector.", "The phonons' mesh has 686 wavevectors, and a listed mode's share of the heat is that of all its equivalent wavevectors together. The modes nearest Γ also stand for the longer waves that the mesh misses, so their shares, and those of the lowest frequencies, depend on the mesh.", "Tunnelling between branches is in the conductivity, and is left out of the shares of the heat and of the medians. Tunnelling isn't calculated again for any figure in grains, with one isotope or without four-phonon scattering.", "The grains' walls are taken to scatter every phonon.", "Wavevectors q are in the reciprocal axes of the conventional cell.", "The values leave out spin–orbit coupling.", "The remaining notes are on the crystal's structure and ground state.", "The gap of an oxide of Zn, Cd, In or tetravalent Sn in r²SCAN is often half the real one."], "structure": {"cell": {"a": 6.239, "b": 6.609, "c": 6.627}, "sites": [["Sn", "2a", 0, 0, 0], ["Sn", "4f", 0.2494, 0.5, 0], ["Ge", "2b", 0, 0.5, 0.5], ["O", "4g", 0, 0.3028, 0], ["O", "4h", 0, 0.2028, 0.5], ["O", "8m", 0.2675, 0, 0.1874]], "relaxed_in": "r²SCAN", "starting_structure": "an ordered model of a disordered alloy, made by putting other elements into a structure from the Materials Project or the Crystallography Open Database and relaxing it with the learned potential PET-OMat"}, "values": {"conductivity_W_per_m_K": 12, "conductivity_by_axis_W_per_m_K": {"a": 16, "b": 10, "c": 10}, "isotopically_pure_conductivity_W_per_m_K": 12, "conductivity_in_100_nm_grains_W_per_m_K": 8.5, "lattice_thermal_diffusivity_mm2_per_s": 3.6, "isochoric_heat_capacity_MJ_per_m3_K": 3.32, "heat_carriers": {"median_free_path_nm": 26, "median_speed_km_per_s": 3.7, "median_lifetime_ps": 6.4, "percent_of_heat_capacity_that_carries_half_the_heat": 1.5}, "frequency_below_which_heat_is_carried_cm-1": {"50%": 98, "90%": 251}, "percent_of_heat_by_frequency_cm-1": {"0 to 50": 15, "50 to 100": 36, "100 to 150": 22, "150 to 200": 12, "200 to 250": 5, "250 to 300": 4, "300 to 350": 3, "over 350": 4}, "percent_of_heat_by_branch": {"1": 26, "2": 21, "3": 17, "4": 4, "5": 8, "6": 4, "7 to 36": 19}, "modes_that_carry_the_most_heat": [{"branch": 3, "at": "q = (1/7, 0, 0)", "equivalent_wavevectors": 2, "frequency_cm-1": 63, "speed_km_per_s": 8.2, "lifetime_ps": 47, "percent_of_heat": 4.7}, {"branch": 3, "at": "q = (1/7, 1/7, 1/7)", "equivalent_wavevectors": 8, "frequency_cm-1": 90, "speed_km_per_s": 7.1, "lifetime_ps": 9.6, "percent_of_heat": 2.1}, {"branch": 3, "at": "q = (1/7, 0, 1/7)", "equivalent_wavevectors": 4, "frequency_cm-1": 78, "speed_km_per_s": 7.3, "lifetime_ps": 13, "percent_of_heat": 1.7}, {"branch": 2, "at": "q = (1/7, 0, 0)", "equivalent_wavevectors": 2, "frequency_cm-1": 32, "speed_km_per_s": 4.1, "lifetime_ps": 64, "percent_of_heat": 1.6}, {"branch": 2, "at": "q = (0, 1/7, 0)", "equivalent_wavevectors": 2, "frequency_cm-1": 30, "speed_km_per_s": 4.1, "lifetime_ps": 63, "percent_of_heat": 1.5}, {"branch": 3, "at": "q = (1/7, 1/7, 0)", "equivalent_wavevectors": 4, "frequency_cm-1": 83, "speed_km_per_s": 7.6, "lifetime_ps": 10.0, "percent_of_heat": 1.4}, {"branch": 1, "at": "q = (1/7, 0, 1/7)", "equivalent_wavevectors": 4, "frequency_cm-1": 36, "speed_km_per_s": 3.7, "lifetime_ps": 39, "percent_of_heat": 1.3}, {"branch": 5, "at": "q = (2/7, 1/7, 1/7)", "equivalent_wavevectors": 8, "frequency_cm-1": 140, "speed_km_per_s": 7.1, "lifetime_ps": 7.1, "percent_of_heat": 1.3}], "heat_capacity_weighted_anharmonic_linewidth_percent_of_frequency": 2.5, "cubic_forces_at_classical_thermal_displacements_percent_of_harmonic": 18, "four_phonon_percent_of_heat_carrying_phonons_scattering": 7, "tunnelling_percent_of_conductivity": 5}, "ground_state": {"method": "r²SCAN", "program": "dft", "energy_above_hull_meV_per_atom": 35, "magnetic_order": "none"}, "notes_on_the_results": {"notes": ["The conductivity would be 7% higher without four-phonon scattering, and 1% higher in the relaxation-time approximation.", "Our own correction for the longest sound waves, which phono3py's mesh samples poorly, gives 11% of the conductivity.", "A separate calculation of its harmonic spectrum, by frozen waves, found no imaginary mode at its own wavevectors."]}, "run_times": {"this_property": ["Drawing of randomly displaced supercells: 2 s on 4 vCPUs (AMD EPYC).", "r²SCAN single point, 82 runs: from 6 s (48 atoms, 12 k-points) to 16 s (60 atoms, 16 k-points) on 16 vCPUs (AMD EPYC), summing to 13 min.", "r²SCAN single point, 40 runs: from 13 s (36 atoms, 12 k-points) to 29 s (36 atoms, 18 k-points) on 4 vCPUs, summing to 13 min.", "r²SCAN DFPT permittivity and Born charges with their ground state (12 atoms, 108 k-points, 108-point k-mesh for the density and further k-points of its own for the field's response): 31 s on 16 vCPUs (AMD EPYC).", "phono3py and FourPhonon, phonon Boltzmann transport with three-phonon scattering and randomly sampled four-phonon processes, after a fit of force constants to given forces (12 atoms, 686 three-phonon q-points): 3.2 min on 16 vCPUs (Intel Xeon).", "Together these used 5.3 vCPU-hours."]}}